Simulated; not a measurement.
{"material": "amorphous Hf₀.₉Ti₀.₁O₂ on SiGe", "family": "amorphous insulators on silicon, germanium and other cubic channels", "design": {"channel": "SiGe", "host": "Hf", "guest": "Ti", "share": 0.1, "nitrogen": 0}, "what": "one cell of amorphous Hf₀.₉Ti₀.₁O₂", "formula": "Hf30Ti3O66", "method": "Quenched from the melt with the learned potential PET-MAD, which also gave the vibrations, and relaxed with its cell in r²SCAN (our DFT code). The gap with vibrations is from one snapshot, so its difference from the gap at rest is noisy. A gap is at Γ. It passes over one filled level for every 20 anions, and up to as many empty ones that are spread over fewer than ten atoms. The optical permittivity is from r²SCAN in VASP.", "check_against_measurements": {"summary": "This method failed its check, against internal photoemission from one group on 12 channels and photoemission from seven groups on silicon. Between channels, a change in the insulator's conduction edge over the channel's valence edge was 0.68 eV off (root mean square), where 0.5 was allowed and predicting no change gives 0.70. A change of insulator was 0.69 eV off for electrons, against 0.64, and 0.87 for holes, against 0.92. Without silica, both were about twice as far off as predicting no change. Against internal photoemission, the conduction edges of insulators other than silica lay 0.5 eV too low on silicon, on average, and 0.5 eV too high on germanium. Barriers for holes were 0.7 eV too high on average, and Al₂O₃'s and HfO₂'s on silicon 0.9 to 2.3 eV too high. Nine of the alloy channels weren't compared, SiGe among them. The channel's gap, which the barrier for electrons subtracts, is unchecked, as are the density, the permittivity and the bonds.", "properties": {}}, "caveats": ["By our own rule, a cell is partly crystallised if its cations' strongest Bragg peak is over half a perfect crystal's. Glassy ones have 0.15 to 0.4 of it, and some lie between.", "The hybrid's gaps of these glasses can miss those of real films by about 2 eV either way. Silica's is 9.9 eV against a measured 8.9 (Afanas'ev and Stesmans, 2000)."], "quench_ps": 13.8, "partly_crystallised": false, "density_g_cm3": 8.895, "optical_permittivity_zz": 4.262, "gap_ev": {"r2scan": 4.199, "hse06": 5.372, "dielectric_dependent_pbe0": 5.99, "dielectric_dependent_pbe0_with_vibrations": 5.907}, "cations": {"Hf": {"anions_around": 6.6, "median_bond_angstrom": 2.121}, "Ti": {"anions_around": 5.0, "median_bond_angstrom": 1.861}}, "largest_force_left_ev_angstrom": 0.021, "structure_from_learned_potential": {"lattice_angstrom": [[10.698, 0.0, 0.0], [0.0, 10.698, 0.0], [0.0, 0.0, 10.698]], "sites_fractional": [["Hf", 0.2864, 0.0229, 0.3623], ["Hf", 0.4645, 0.8508, 0.9337], ["Hf", 0.7373, 0.544, 0.8585], ["Hf", 0.6776, 0.0827, 0.0672], ["Hf", 0.578, 0.8232, 0.2291], ["O", 0.1157, 0.3899, 0.3246], ["O", 0.5585, 0.1324, 0.9199], ["Hf", 0.9527, 0.8663, 0.6804], ["O", 0.4881, 0.6562, 0.3086], ["O", 0.7252, 0.7124, 0.2678], ["O", 0.2368, 0.6796, 0.3842], ["O", 0.6284, 0.0005, 0.6242], ["O", 0.4524, 0.8676, 0.729], ["Hf", 0.8239, 0.8409, 0.9348], ["O", 0.0884, 0.6945, 0.0398], ["O", 0.3816, 0.4748, 0.9496], ["O", 0.021, 0.6684, 0.7057], ["O", 0.9806, 0.8686, 0.2569], ["Ti", 0.2481, 0.4863, 0.3356], ["O", 0.289, 0.883, 0.5133], ["O", 0.7937, 0.1601, 0.9308], ["O", 0.2761, 0.6034, 0.1761], ["Hf", 0.1467, 0.7465, 0.2146], ["O", 0.5789, 0.2278, 0.1567], ["Hf", 0.3925, 0.5745, 0.7744], ["O", 0.7614, 0.402, 0.386], ["Hf", 0.9541, 0.1526, 0.822], ["Hf", 0.6539, 0.5597, 0.3896], ["O", 0.8922, 0.0871, 0.4299], ["O", 0.0208, 0.822, 0.4996], ["O", 0.8001, 0.8702, 0.5519], ["O", 0.0092, 0.3365, 0.8124], ["O", 0.794, 0.7376, 0.7618], ["O", 0.6407, 0.8937, 0.8752], ["O", 0.391, 0.1486, 0.7192], ["Hf", 0.189, 0.3555, 0.8937], ["Hf", 0.4819, 0.3008, 0.8743], ["O", 0.1387, 0.1591, 0.8778], ["O", 0.0819, 0.5443, 0.5106], ["O", 0.2354, 0.1027, 0.5431], ["Hf", 0.643, 0.8145, 0.6777], ["O", 0.9383, 0.3434, 0.5296], ["O", 0.8299, 0.6599, 0.9881], ["O", 0.8063, 0.9447, 0.0886], ["Hf", 0.6773, 0.1102, 0.7701], ["Hf", 0.1557, 0.7117, 0.5589], ["Hf", 0.9686, 0.5394, 0.0786], ["O", 0.3114, 0.9629, 0.9099], ["Hf", 0.0144, 0.4642, 0.6724], ["O", 0.1068, 0.1014, 0.3457], ["O", 0.8214, 0.4741, 0.7085], ["Hf", 0.3068, 0.9819, 0.6943], ["O", 0.8917, 0.4242, 0.2025], ["O", 0.5701, 0.6343, 0.7949], ["O", 0.1677, 0.8438, 0.7143], ["O", 0.4069, 0.182, 0.4088], ["O", 0.6611, 0.1912, 0.4743], ["Hf", 0.7293, 0.3404, 0.5718], ["Hf", 0.7323, 0.3598, 0.1251], ["O", 0.4561, 0.9014, 0.3505], ["O", 0.8066, 0.1796, 0.1776], ["O", 0.153, 0.3106, 0.6166], ["O", 0.0011, 0.852, 0.877], ["O", 0.3724, 0.3868, 0.7361], ["O", 0.6105, 0.2843, 0.7286], ["Hf", 0.0474, 0.1693, 0.5189], ["Ti", 0.7286, 0.0411, 0.4723], ["Hf", 0.3325, 0.2739, 0.579], ["O", 0.3296, 0.1254, 0.1936], ["O", 0.3353, 0.4293, 0.4643], ["O", 0.0008, 0.6249, 0.2607], ["O", 0.612, 0.482, 0.2052], ["O", 0.8344, 0.6161, 0.4541], ["O", 0.6131, 0.4162, 0.959], ["O", 0.8392, 0.4326, 0.9808], ["O", 0.3264, 0.7138, 0.8891], ["O", 0.5952, 0.4688, 0.5406], ["O", 0.3358, 0.6543, 0.6143], ["Hf", 0.1378, 0.7165, 0.8597], ["Hf", 0.4148, 0.7467, 0.4586], ["Hf", 0.9453, 0.4715, 0.3785], ["Ti", 0.4357, 0.2429, 0.251], ["O", 0.7127, 0.9425, 0.3292], ["O", 0.1752, 0.5287, 0.7966], ["O", 0.8264, 0.1966, 0.6818], ["O", 0.837, 0.9819, 0.7877], ["O", 0.3695, 0.3952, 0.2243], ["O", 0.3269, 0.2441, 0.9775], ["Hf", 0.9467, 0.0537, 0.2305], ["Hf", 0.8588, 0.7906, 0.3809], ["O", 0.0268, 0.0513, 0.6648], ["Hf", 0.4441, 0.5464, 0.1167], ["O", 0.1067, 0.4266, 0.0347], ["Hf", 0.2314, 0.0834, 0.0296], ["O", 0.0563, 0.078, 0.088], ["O", 0.5153, 0.7179, 0.0671], ["O", 0.5891, 0.7238, 0.5228], ["O", 0.5357, 0.9518, 0.0948], ["O", 0.2356, 0.908, 0.2107]]}, "structure_after_r2scan": {"lattice_angstrom": [[10.807, -0.064, -0.198], [-0.064, 10.641, -0.112], [-0.198, -0.112, 10.645]], "sites_fractional": [["Hf", 0.2867, 0.0239, 0.3651], ["Hf", 0.4698, 0.8534, 0.9346], ["Hf", 0.7367, 0.5436, 0.8539], ["Hf", 0.6804, 0.0805, 0.0653], ["Hf", 0.5721, 0.824, 0.2338], ["O", 0.1087, 0.3911, 0.3183], ["O", 0.561, 0.1293, 0.9159], ["Hf", 0.9546, 0.8667, 0.6805], ["O", 0.4837, 0.6514, 0.3099], ["O", 0.7174, 0.7127, 0.2699], ["O", 0.2331, 0.6768, 0.3855], ["O", 0.6304, 0.9985, 0.6199], ["O", 0.4571, 0.8731, 0.7317], ["Hf", 0.8316, 0.8416, 0.9353], ["O", 0.0863, 0.6917, 0.0393], ["O", 0.3782, 0.4739, 0.9511], ["O", 0.0231, 0.6691, 0.7079], ["O", 0.9811, 0.8698, 0.2563], ["Ti", 0.2448, 0.4823, 0.3306], ["O", 0.2899, 0.8821, 0.5154], ["O", 0.7944, 0.1612, 0.93], ["O", 0.2704, 0.5989, 0.177], ["Hf", 0.1424, 0.7451, 0.2175], ["O", 0.5789, 0.225, 0.1559], ["Hf", 0.3935, 0.5774, 0.7774], ["O", 0.7603, 0.4015, 0.3863], ["Hf", 0.9532, 0.1548, 0.8241], ["Hf", 0.6541, 0.5588, 0.3887], ["O", 0.8947, 0.0844, 0.425], ["O", 0.0217, 0.8207, 0.5001], ["O", 0.8026, 0.8683, 0.5506], ["O", 0.0114, 0.3369, 0.8111], ["O", 0.7951, 0.7351, 0.7621], ["O", 0.6482, 0.893, 0.8828], ["O", 0.3896, 0.1537, 0.7255], ["Hf", 0.1901, 0.3593, 0.9015], ["Hf", 0.4783, 0.2942, 0.8693], ["O", 0.1393, 0.1612, 0.8779], ["O", 0.0783, 0.5439, 0.5124], ["O", 0.236, 0.1011, 0.5462], ["Hf", 0.6457, 0.8159, 0.6797], ["O", 0.9383, 0.3402, 0.5281], ["O", 0.8292, 0.6606, 0.9889], ["O", 0.8149, 0.9496, 0.0894], ["Hf", 0.6787, 0.1126, 0.768], ["Hf", 0.156, 0.7114, 0.5604], ["Hf", 0.9652, 0.5374, 0.0772], ["O", 0.3152, 0.9642, 0.9122], ["Hf", 0.0154, 0.4634, 0.6727], ["O", 0.1093, 0.1037, 0.3461], ["O", 0.8235, 0.474, 0.7061], ["Hf", 0.3088, 0.9819, 0.6967], ["O", 0.8813, 0.4311, 0.1997], ["O", 0.5695, 0.6394, 0.7985], ["O", 0.1698, 0.8458, 0.7165], ["O", 0.4061, 0.1844, 0.4122], ["O", 0.6628, 0.1872, 0.466], ["Hf", 0.729, 0.3391, 0.5696], ["Hf", 0.7267, 0.3605, 0.1167], ["O", 0.4525, 0.8991, 0.3546], ["O", 0.8081, 0.1837, 0.1758], ["O", 0.155, 0.3121, 0.6166], ["O", 0.0063, 0.8552, 0.8786], ["O", 0.3814, 0.3921, 0.7306], ["O", 0.6095, 0.2807, 0.7217], ["Hf", 0.0494, 0.1671, 0.5191], ["Ti", 0.7335, 0.0402, 0.4721], ["Hf", 0.3314, 0.2764, 0.5789], ["O", 0.3317, 0.1226, 0.195], ["O", 0.3285, 0.4301, 0.4652], ["O", 0.996, 0.6281, 0.262], ["O", 0.6087, 0.48, 0.2012], ["O", 0.8354, 0.6175, 0.4515], ["O", 0.614, 0.4137, 0.9499], ["O", 0.8387, 0.4312, 0.9734], ["O", 0.3276, 0.7178, 0.8896], ["O", 0.5966, 0.4665, 0.5368], ["O", 0.3359, 0.6564, 0.6171], ["Hf", 0.1408, 0.7186, 0.8624], ["Hf", 0.4122, 0.7438, 0.4601], ["Hf", 0.9419, 0.4708, 0.3788], ["Ti", 0.441, 0.2411, 0.253], ["O", 0.7102, 0.9431, 0.3271], ["O", 0.1768, 0.5281, 0.7994], ["O", 0.825, 0.1948, 0.68], ["O", 0.8383, 0.9798, 0.7871], ["O", 0.3705, 0.3913, 0.2267], ["O", 0.3297, 0.2441, 0.9796], ["Hf", 0.9489, 0.0558, 0.2247], ["Hf", 0.8611, 0.7908, 0.377], ["O", 0.0252, 0.053, 0.6658], ["Hf", 0.438, 0.5475, 0.1226], ["O", 0.1035, 0.4234, 0.0398], ["Hf", 0.2315, 0.0848, 0.028], ["O", 0.0581, 0.0806, 0.0861], ["O", 0.5072, 0.7187, 0.0708], ["O", 0.5869, 0.7224, 0.5253], ["O", 0.5395, 0.9529, 0.098], ["O", 0.2317, 0.9063, 0.2144]]}, "run_times": ["r²SCAN and HSE06 on the channel's crystal in our DFT code (8 atoms): 40 s on 16 vCPUs (AMD EPYC).", "melt, quench and vibrations of the glass with PET-MAD, 6 runs (99 atoms): 1,401 to 1,451 s each on 4 vCPUs (AMD EPYC).", "r²SCAN relaxation of the glass in our DFT code, 6 runs (99 atoms): 182 to 562 s each on 16 vCPUs (AMD EPYC).", "levels of the glass in our DFT code, once with HSE06 and twice with dielectric-dependent PBE0, 6 runs (99 atoms): 435 to 839 s each on 16 vCPUs (AMD EPYC, Intel Xeon).", "melt and quench of the insulator on the channel with PET-MAD, 10 runs (221 atoms): 618 to 2,094 s each on 16 vCPUs (AMD EPYC, Intel Xeon).", "r²SCAN relaxation of the stack in our DFT code, 10 runs (221 atoms): 302 to 654 s each on 16 vCPUs (Intel Xeon)."]}